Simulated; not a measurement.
{"formula": "RuSi", "space_group": "P2_13", "property": "Raman spectrum", "method": {"name": "harmonic modes at Γ, from force constants, Born charges and Raman tensors by perturbation theory in r²SCAN, with Placzek's formula for a powder's areas at 532 nm and 300 K, off resonance", "program": "The DFT code, with our own scripts for the modes, their symmetries and their areas", "known_error": "In our tests on 40 insulators, half of 110 measured Raman lines were met within 1.4%, and nine in ten within 7%."}, "notes": ["Strongest means of largest area. Widths aren't calculated, and a narrow line may stand taller.", "Stability away from Γ wasn't calculated.", "The remaining notes are on the crystal's structure and ground state.", "In an intermetallic compound, boride, carbide or silicide of a transition metal, the gap in r²SCAN can be too wide as well as too narrow."], "caution": "Some of these results are doubtful; see the notes after them.", "values": {"lines_allowed_by_symmetry": 9, "strongest_line_cm-1": null, "strongest_line_percent_of_area": null, "strongest_line_efficiency_1e-9_per_cm_per_sr": null, "total_efficiency_1e-9_per_cm_per_sr": null, "lines": [{"frequency_cm-1": 166, "symmetry": "A", "area_percent_of_strongest": null, "kinetic_energy_and_motion": "Ru 99%"}, {"frequency_cm-1": 175, "symmetry": "E", "area_percent_of_strongest": null, "kinetic_energy_and_motion": "Ru 69%, Si 31%"}, {"frequency_cm-1": 202, "symmetry": "T", "area_percent_of_strongest": null, "kinetic_energy_and_motion": "Ru 76%, Si 24%"}, {"frequency_cm-1": 263, "symmetry": "T", "area_percent_of_strongest": null, "kinetic_energy_and_motion": "Ru 78%, Si 22%"}, {"frequency_cm-1": 305, "symmetry": "E", "area_percent_of_strongest": null, "kinetic_energy_and_motion": "Si 69%, Ru 31%; stretches Ru–Si"}, {"frequency_cm-1": 306, "symmetry": "T", "area_percent_of_strongest": null, "kinetic_energy_and_motion": "Si 67%, Ru 33%; stretches Ru–Si"}, {"frequency_cm-1": 318, "symmetry": "T", "area_percent_of_strongest": null, "kinetic_energy_and_motion": "Si 76%, Ru 24%; stretches Ru–Si"}, {"frequency_cm-1": 406, "symmetry": "A", "area_percent_of_strongest": null, "kinetic_energy_and_motion": "Si 99%; stretches Ru–Si"}, {"frequency_cm-1": 446, "symmetry": "T", "area_percent_of_strongest": null, "kinetic_energy_and_motion": "Si 90%; stretches Ru–Si"}], "optical_modes_by_where_symmetry_allows_them": {"Raman": "2A + 2E", "Raman and infrared": "5T"}, "mean_electronic_permittivity": 34.54}, "structure": {"cell": {"a": 4.705}, "sites": [["Ru", "4a", 0.1205, 0.1205, 0.1205], ["Si", "4a", 0.4123, 0.4123, 0.4123]], "relaxed_in": "r²SCAN", "starting_structure": "a calculated one from the Materials Project"}, "ground_state": {"method": "r²SCAN", "program": "dft", "energy_above_hull_meV_per_atom": 0, "magnetic_order": "none"}, "notes_on_the_results": {"notes": ["In r²SCAN the crystal has almost no gap, so any laser would be in resonance.", "In r²SCAN the least direct gap is only 0.40 eV, which is too small for us to rely on a response of third order. So the lines' areas are unsettled, and nothing that rests on them counts as a value.", "By the unsettled areas, the line of largest area, at 166 cm⁻¹ and of symmetry A, has an efficiency of 595131 × 10⁻⁹ per cm and steradian, and 60% of the area of all the transverse lines. Together, they have 988493 in the same unit.", "With a least direct gap of only 0.40 eV in r²SCAN, the Raman strengths are rough, and in our test a gap of 1.2 eV gave ZnO the wrong strongest line. They grow fast as a gap narrows, so any error in the gap shows in them, and a laser of 2.33 eV that is near the real gap, or above it, gives other strengths, by resonance.", "Polar modes are given at their transverse frequencies, with only the Raman area that is scattered near those. Their longitudinal and oblique waves scatter at other frequencies, up to 466 cm⁻¹, and are left out of the lines, the total and the shares."]}, "run_times": {"this_property": ["r²SCAN DFPT Γ-point phonons, permittivity and Born charges with their ground state (8 atoms, 432 k-points, 432-point k-mesh for the field's response in a reduced basis): 4.0 min on 16 vCPUs (Intel Xeon).", "r²SCAN DFPT Raman tensors and χ⁽²⁾ with their ground state, 2 runs (8 atoms): 1.9 min (5×5×5 k-mesh, 8×8×8 k-mesh for the field's response in a reduced basis) and 2.8 min (7×7×7 k-mesh, 10×10×10 k-mesh for the field's response in a reduced basis) on 16 vCPUs (AMD EPYC).", "Together these used 2.3 vCPU-hours."]}}